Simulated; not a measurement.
{"formula": "CuCdAlTe3", "space_group": "Cm", "property": "point defect", "of": {"defect": "N on Te's site", "site": ["Te", "2a", 0.1513, 0, 0.8802]}, "method": {"name": "r²SCAN+rVV10 supercell at one k-point, searched from several starting structures in PBEsol, corrected for its size, and set against HSE06's band edges", "program": "VASP 6.6.1, with our DFT code for the band edges and the permittivity, and pydefect 0.10.1 for the correction", "known_error": "Twenty-four acceptors' levels were 0.26 eV from measured ones on average, and mostly too deep; formation energies were 0.5 eV off for Schottky and Frenkel pairs, nearly all in halides, and a like calculation of neutral oxygen vacancies was 0.8 eV off."}, "notes": ["N₂ is taken as no richer than at 1000 K and 1 bar, and all else is at 0 K.", "Only the nearest neighbours are listed, so longer bonds may be left out.", "The remaining notes are on the crystal's structure and ground state.", "r²SCAN+rVV10 puts Cu's and Ag's filled d levels too high, so such a compound's gap is typically 0.6 to 1.1 eV too narrow, and can close."], "caution": "Some of these results are doubtful; see the notes after them.", "values": {"host_band_gap_eV": 1.51, "stable_charges": [0, -1], "transition_levels": [{"charges": "0/-1", "above_valence_band_eV": 0.04, "below_conduction_band_eV": 1.47, "kind": "shallow acceptor"}], "formation_energy_with_fermi_level_at_valence_band_top_eV": {"0": 3.38, "-1": 3.42}, "formation_energy_with_fermi_level_in_mid_gap_eV": 2.67, "growth_for_these_energies": {"favours_the_defect": "most", "chemical_potentials_from_elements_at_0_K_eV": {"N": -1.9, "Te": 0.0}, "in_equilibrium_with": ["the phases into which the crystal would decompose, in its place", "solid CuAlTe₂ from the Materials Project", "solid AlN from the Materials Project", "solid CuTe from the Materials Project"]}}, "structure": {"cell": {"a": 14.451, "b": 4.342, "c": 6.21, "beta": 115.33}, "sites": [["Cu", "2a", 0, 0, 0], ["Cd", "2a", 0.3326, 0, 0.3168], ["Al", "2a", 0.6598, 0, 0.6341], ["Te", "2a", 0.1513, 0, 0.8802], ["Te", "2a", 0.5046, 0, 0.2199], ["Te", "2a", 0.8347, 0, 0.606]], "relaxed_in": "r²SCAN+rVV10", "starting_structure": "a calculated one, made by putting other elements into a structure from the Materials Project or the Crystallography Open Database and relaxing it with the learned potential PET-OMat"}, "ground_state": {"method": "r²SCAN+rVV10", "program": "our DFT code", "energy_above_hull_meV_per_atom": 16, "magnetic_order": "none"}, "repeats": [{"of": "the study of a defect", "report": ["With r²SCAN+rVV10, our DFT code recomputed the charge states that are stable or nearly so, on VASP's structures, with its own PAW files and elemental energies. The conditions of growth, the permittivity and HSE06's shift of the band edges weren't recomputed. Our DFT code's orbitals weren't examined, so VASP's runs decide which states count, and which of them move with a band edge. VASP's values are in brackets. Counting from the valence-band top, it has (0/−1) shallow, about 0.043 eV from the valence-band top by a hydrogen-like model (shallow, about 0.043 eV from the valence-band top by a hydrogen-like model). The defect's formation energy in mid-gap is 2.87 eV (2.67 eV). A shallow level comes from our DFT code's own mass, but the search for a deeper state wasn't repeated.", "VASP finds no donor level, and the states that our DFT code repeated give none. A shallow level is a hydrogen-like estimate from our DFT code's own mass, and the search for a deeper state wasn't repeated."], "run_times": {"this_calculation": ["Our DFT code, r²SCAN+rVV10 single point, 2 runs (48 atoms, 1 k-point): 35 s and 36 s (charged cell) on 4 vCPUs (AMD EPYC).", "pydefect, finite-size charge corrections: 2 s on 4 vCPUs (Intel Xeon).", "Our DFT code, r²SCAN+rVV10 single point with band energies, 2 runs (6 atoms, 135 k-points): 15 s (bands at 4 k-points) and 19 s (bands at 26 k-points) on 4 vCPUs (AMD EPYC).", "Together these used 7.1 vCPU-minutes."]}}], "notes_on_the_results": {"notes": ["Charges from +1 to −1 were calculated, in a supercell of 48 atoms whose images lie 10.7 Å apart. There, at one mean-value k-point, away from Γ, VASP relaxed twelve defect structures with PBEsol, and then, with r²SCAN+rVV10, the best at each charge that the defect held. A relaxation stops, often at its first step in the second functional, once it is predicted to gain under 4 meV more in the first or 8 meV in the second, and that gain is counted. One that runs out of steps may have up to 50 meV left. The size correction (after Kumagai and Oba) uses a static permittivity of 10.5 to 10.7 by axis. Of three sites it is on the one that is lowest at a charge of −1, by 0.43 and 0.56 eV in PBEsol. Its other charges were started only there, and on another site its levels may differ.", "Aligned by the mean electrostatic potential, HSE06's valence-band top lies 0.43 eV below r²SCAN+rVV10's, and its conduction-band bottom 0.09 eV above r²SCAN+rVV10's, whose gap is 0.99 eV with the supercell's settings. These values leave out spin–orbit coupling, which narrows the ground state's gap by 0.10 eV. Unless it is said below, a deep level stays put while those edges move, so its depth changes by that edge's shift.", "The level (0/−1) is shallow: no deeper state of its hole was found by a search that began in PBEsol, and a hydrogen-like model with a calculated band mass of 0.36 free-electron masses binds it by roughly 0.043 eV.", "At a charge of −1, it has 2 Al at 1.88 Å, 1 Cu at 1.99 Å and 1 Cd at 2.31 Å, where Te had 1 Cu at 2.59 Å, 2 Al at 2.69 Å and 1 Cd at 2.85 Å, and lies 0.3 Å off the site, and one Cu atom has moved 0.9 Å towards the defect's site.", "These energies put the crystal 16 meV per atom above its competing phases of other formulas, which is within the functional's error, so it is taken as level with them, which narrows the chemical potentials' range or fixes them.", "With the Fermi level at the valence-band top, the formation energy is 5.61 eV at a charge of +1. By these runs that charge is never stable, and in a larger cell the defect may not keep it."]}, "run_times": {"this_property": ["Our DFT code, r²SCAN single point, 2 runs (6 atoms): 11 s (48 k-points) and 22 s (243 k-points) on 4 vCPUs (AMD EPYC).", "Our DFT code, r²SCAN single point with band energies, 3 runs (6 atoms): from 10 s (48 k-points, bands at 5 k-points) to 23 s (48 k-points, bands at 110 k-points) on 4 vCPUs (AMD EPYC), summing to 46 s.", "Our DFT code, HSE06 single point with band energies (6 atoms, 72 k-points, bands at 1 k-point): 59 s on 16 vCPUs (AMD EPYC).", "Our DFT code, r²SCAN DFPT Γ-point phonons, permittivity and Born charges with their ground state (6 atoms, 135 k-points, further k-points of its own for the field's response): 52 s on 16 vCPUs (AMD EPYC).", "pydefect, finite-size charge corrections, 15 runs: 2 to 3 s each on 4 vCPUs, summing to 34 s.", "Its runs, timed or not, include those on the perfect crystal, and any on an element, but not those behind its hull of competing phases."]}}